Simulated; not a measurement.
{"formula": "GaAs", "space_group": "P6_3mc", "property": "phonon spectrum", "method": {"name": "harmonic phonons by finite displacements in r²SCAN", "program": "The DFT code for the forces and phonopy 4.13 for the interpolation, with our own scripts for the force constants and sums", "known_error": "In our tests of r²SCAN on insulators without moments, the highest optical frequency at Γ, without any longitudinal shift, was typically 1.3% from the measured one (91 crystals) and the entropy at 298 K 1.2% (62), with nine in ten within about 6 and 4%, but one soft polar mode was 30% too low."}, "notes": ["The force constants are from frozen waves at 8 distinct wavevectors, on a superlattice that is at least 13 Å across.", "The LO–TO splitting is from Born charges and ε∞ found by perturbation theory with r²SCAN.", "The optical frequencies at Γ are without the shift of the longitudinal modes.", "The sums over the modes are given whether or not the crystal survives to each temperature, and leave out anharmonicity and thermal expansion.", "An instability between the calculated wavevectors could be missed, as could a weak one to a uniform strain.", "The Debye temperature is that of a Debye spectrum with the same mean frequency, and can lie far from the usual one, which rests on the sound waves.", "The dispersion's lines are in the reciprocal axes of the conventional cell, and run from Γ up to the wave that doubles the primitive cell. A point with * is interpolated, which is least sure for the lowest branches, and can make a real mode imaginary. At ζ = 0 the longitudinal modes have their shift for that direction."], "structure": {"cell": {"a": 3.994, "c": 6.587}, "sites": [["Ga", "2b", "1/3", "2/3", 0], ["As", "2b", "1/3", "2/3", 0.3739]], "relaxed_in": "r²SCAN", "starting_structure": "a calculated one from the Open Quantum Materials Database"}, "values": {"has_imaginary_modes": false, "highest_frequency_cm-1": 287, "optical_frequencies_at_gamma_cm-1": [61, 61, 210, 236, 253, 253, 264, 266, 266], "highest_longitudinal_frequency_at_gamma_cm-1": 287, "frequencies_at_zone_boundary_cm-1": {"A": [52, 52, 52, 52, 133, 133, 258, 258, 258, 258, 271, 271], "M": [62, 80, 95, 108, 172, 196, 225, 240, 247, 258, 258, 262], "L": [77, 77, 80, 80, 206, 206, 235, 235, 250, 250, 258, 258]}, "dispersion_cm-1": {"(ζ, 0, 0)": {"ζ = 0": [0, 0, 0, 61, 61, 210, 236, 253, 253, 264, 266, 286], "ζ = 1/8*": [28, 36, 58, 70, 82, 199, 231, 252, 257, 261, 264, 282], "ζ = 1/4*": [59, 60, 81, 106, 115, 186, 220, 249, 255, 261, 263, 273], "ζ = 3/8*": [64, 82, 85, 112, 152, 203, 207, 247, 249, 258, 262, 264], "ζ = 1/2": [62, 80, 95, 108, 172, 196, 225, 240, 247, 258, 258, 262]}, "(ζ, ζ, 0)": {"ζ = 0": [0, 0, 0, 61, 61, 210, 236, 253, 253, 264, 266, 286], "ζ = 1/6": [68, 73, 91, 111, 118, 185, 215, 245, 256, 258, 264, 270], "ζ = 1/4*": [92, 93, 106, 110, 150, 194, 202, 235, 255, 256, 260, 265], "ζ = 1/3": [105, 105, 107, 113, 171, 171, 216, 216, 255, 255, 258, 267], "ζ = 1/2": [62, 80, 95, 108, 172, 196, 225, 240, 247, 258, 258, 262]}, "(0, 0, ζ)": {"ζ = 0": [0, 0, 0, 61, 61, 210, 236, 253, 253, 266, 266, 287], "ζ = 1/8*": [16, 16, 36, 61, 61, 201, 242, 254, 254, 265, 265, 286], "ζ = 1/4*": [31, 31, 60, 60, 70, 182, 253, 254, 254, 263, 263, 283], "ζ = 3/8*": [43, 43, 58, 58, 103, 159, 256, 256, 261, 261, 263, 278], "ζ = 1/2": [52, 52, 52, 52, 133, 133, 258, 258, 258, 258, 271, 271]}}, "density_of_states": {"bin_width_cm-1": 20, "percent_of_modes": [0, 1, 2, 11, 15, 7, 1, 2, 4, 6, 4, 7, 28, 12, 0]}, "mean_frequency_cm-1": 181, "mean_frequency_by_element_cm-1": {"Ga": 175, "As": 187}, "debye_temperature_of_the_mean_frequency_K": 348, "widest_gap_cm-1": 0, "zero_point_energy_meV_per_atom": 33.7, "vibrational_free_energy_meV_per_atom": {"50 K": 33, "100 K": 30, "200 K": 12, "298 K": -17, "600 K": -147, "1000 K": -378}, "vibrational_entropy_J_per_K_mol_atoms": {"50 K": 3.4, "100 K": 10.6, "200 K": 23.3, "298 K": 32.2, "600 K": 49.0, "1000 K": 61.6}, "isochoric_heat_capacity_J_per_K_mol_atoms": {"50 K": 6.6, "100 K": 14.6, "200 K": 21.3, "298 K": 23.2, "600 K": 24.5, "1000 K": 24.8}, "isochoric_specific_heat_at_298_K_J_per_g_K": 0.321, "mean_on_site_force_constant_N_per_m": {"Ga": 151, "As": 180}, "rms_displacement_along_one_axis_at_298_K_Å": {"Ga": 0.091, "As": 0.083}, "rms_displacement_along_one_axis_at_0_K_Å": {"Ga": 0.043, "As": 0.04}, "rms_displacement_by_axis_at_298_K_Å": {"Ga": {"c": 0.091, "perpendicular to c": 0.09}, "As": {"c": 0.082, "perpendicular to c": 0.083}}}, "measured": ["Measured on GaAs (zinc blende, F-43m): Debye temperature 348 K (from elastic constants).", "Measured on GaAs (zincblende, F-43m): Debye temperature 344 K (300 K).", "Measured on GaAs (phase not stated): Debye temperature 345 K (listed as high-temperature value).", "Measured on GaAs (F-43m): heat capacity 46.2 J/(mol K) (298.15 K, evaluated compilation).", "Measured on GaAs (zincblende, F-43m): heat capacity 50.6 J/(mol K), or 25.3 J/(K·mol of atoms) (300 K).", "Measured on GaAs (zincblende, F-43m): heat capacity 50.6 J/(mol K) (300 K).", "Measured on GaAs (P63mc): highest zone-centre phonon 267 cm⁻¹ (nanostructure, Raman scattering at room temperature).", "Measured on GaAs (F-43m): standard entropy 64.2 J/(mol K) (298.15 K, evaluated compilation).", "Measured on GaAs (F-43m): standard entropy 32.1 J/(K·mol of atoms) (298 K).", "Measured on Ga0.5As0.5 (alloy, F-43m): standard entropy 32.09 J/(mol K) (298 K, handbook value).", "Measured on GaAs (F-43m): zone-centre LO phonon 292 cm⁻¹ (298 K, low electron density limit, Raman scattering).", "Measured on GaAs (zincblende, F-43m): zone-centre LO phonon 291 cm⁻¹ (298 K, infrared reflectivity)."], "ground_state": {"method": "r²SCAN", "program": "dft", "energy_above_hull_meV_per_atom": 11, "magnetic_order": "none"}, "notes_on_the_results": {"notes": ["The zone's boundary is listed only where a wave doubles the cell. The softest mode there has 51% of its kinetic energy on As and 49% on Ga, and moves the atoms mostly perpendicular to c.", "The spectrum has no gap wider than 6 cm⁻¹.", "The remaining notes are on the crystal's structure and ground state.", "The crystal lies 11 meV per atom above another structure of this formula, a measured one (COD 9008845) in space group F-43m.", "At its size, the gap in r²SCAN is typically 20 to 40% too narrow, by our tests, and can be under half the real one."]}, "run_times": {"this_property": ["r²SCAN single point, 5 runs (4 atoms, 864 k-points): 13 to 42 s each on 4 vCPUs (AMD EPYC), summing to 3.0 min.", "r²SCAN single point, 19 runs: from 15 s (8 atoms, 432 k-points) to 1.7 min (24 atoms, 144 k-points) on 16 vCPUs (AMD EPYC), summing to 13 min.", "r²SCAN DFPT permittivity and Born charges with their ground state (4 atoms, 320 k-points, 1,152-point k-mesh for the density and further k-points of its own for the field's response): 5 s on one H100 GPU.", "phonopy, phonon spectrum and thermal properties from given force constants (4 atoms): 2 s on 4 vCPUs (AMD EPYC).", "phonopy, phonon density of states from given force constants (4 atoms): 2 s on 4 vCPUs (AMD EPYC).", "phonopy, phonon dispersion from given force constants (4 atoms): 1 s on 4 vCPUs (AMD EPYC).", "Together these used 3.7 vCPU-hours and 5 s of an H100."]}}